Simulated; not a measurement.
{"formula": "Y4CoAg", "space_group": "F-43m", "property": "optical response and colour of a metal", "method": {"name": "r²SCAN", "program": "dft", "known_error": "In our tests on 21 metals, its reflectance near 633 nm missed the measured one by 4 percentage points in the median, but by 19 to 28 in copper, TiN and AuAl₂, and in an earlier test by 38 in VN."}, "notes": ["The spectrum is that of independent particles, without local fields or spin–orbit coupling. The free electrons' damping isn't calculated, but taken as 0.1 eV. The transitions between bands are smeared by 0.1 eV, and their lifetimes, which would smooth peaks and dips, are left out.", "A reflectance is a flat surface's at normal incidence, and the colour is that of its mirror reflection in daylight. They and ε are means over polarisations. The film is free-standing and has that mean ε, and the sunlight is AM1.5G. The sphere is far smaller than the wavelength, and a value for a range is a mean over photon energy. The dip is the lowest clear local minimum from 390 to 750 nm, and its place is only rough.", "The lowest plasmon is taken as the first energy at which ε₁ rises through zero with an ε₂ under 2, or under 5 if that zero is sharp. The strongest peak of energy loss can lie far higher. Over 8 eV ε₁ often grazes zero, so the plasmon can be many eV wide, and another zero could have counted. Its energy hasn't been tested against measurement.", "The remaining notes are on the crystal's structure and ground state.", "r²SCAN puts the magnetic metals Cr, Fe and Co too low in energy beside many of their compounds, so one that has been made can seem unstable, most of all where that element is among its competing phases."], "values": {"unscreened_plasma_energy_of_free_electrons_eV": 1.13, "lowest_plasmon_eV": 12.35, "interband_onset_eV": null, "reflectance_percent": {"450 nm": 62, "550 nm": 55, "633 nm": 57, "650 nm": 57}, "permittivity_at_633_nm": {"ε1": -2.2, "ε2": 23}, "dip_in_reflectance": {"wavelength_nm": 530, "reflectance_percent": 55}, "interband_ε2": {"0.5 eV": 62, "0.75 eV": 38, "1 eV": 37, "1.25 eV": 33, "1.5 eV": 27, "2 eV": 22, "3 eV": 11, "5 eV": 4.5}, "plasmonic_quality_−ε1/ε2_at_633_nm": 0.1, "colour_CIELAB": {"L*": 80, "a*": 4, "b*": -5, "C*": 6}, "sunlight_absorbed_by_an_opaque_piece_percent": 41, "daylight_through_a_10_nm_film_percent": 22, "absorption_of_a_small_sphere_in_water_um2_per_um3": {"400 to 700 nm": 15, "700 to 1350 nm": 4.9}, "mean_interband_ε2_from_800_to_2500_nm": 38}, "structure": {"cell": {"a": 13.33}, "sites": [["Y", "16e", 0.0982, 0.0982, 0.0982], ["Y", "24f", 0.312, 0, 0], ["Y", "24g", 0.5617, 0.25, 0.25], ["Co", "16e", 0.891, 0.891, 0.891], ["Ag", "16e", 0.3302, 0.3302, 0.3302]], "relaxed_in": "r²SCAN", "starting_structure": "a calculated one from the Alexandria database"}, "ground_state": {"method": "r²SCAN", "program": "dft", "energy_above_hull_meV_per_atom": 21, "magnetic_order": "none"}, "notes_on_the_results": {"notes": ["The mean ε₁ first rises through zero at 0.66 eV, but with an ε₂ of 43 that is too damped to count as a plasmon. The lowest zero that is sharp, or has little loss, is the plasmon at 12.35 eV.", "Up to 8 eV, the mean ε₂ of the transitions between bands has a local peak of 4.8 at 6.6 eV. It is already over 1 at 0.3 eV, the lowest energy that is looked at, so no onset is given. A clear window, in which it stays under 1 just above the plasmon, is looked for only where the plasmon lies under 5 eV.", "The absorption of a small sphere of it in water has no strong, clear peak between 0.5 and 5 eV, but rises to 100 μm² per μm³ by 5 eV. The sphere's plasmon needs ε₁ near −3.5 and a small ε₂."]}, "run_times": {"this_property": ["r²SCAN single point with independent-particle optics (24 atoms, 5×5×5 k-mesh, 425 bands, k·p interpolation between the k-points): 6.2 min on 4 vCPUs (Intel Xeon)."]}}